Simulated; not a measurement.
{"material": "amorphous Be₀.₆Nb₀.₄O₁.₆ on GaN", "family": "amorphous insulators on GaN and silicon carbide", "design": {"channel": "GaN", "host": "Be", "guest": "Nb", "share": 0.4, "nitrogen": 0}, "what": "one cell of amorphous Be₀.₆Nb₀.₄O₁.₆", "formula": "Be27Nb18O72", "method": "Quenched from the melt with the learned potential PET-MAD, which also gave the vibrations, and relaxed with its cell in r²SCAN (our DFT code). The gap with vibrations is from one snapshot, so its difference from the gap at rest is noisy. A gap is at Γ. It passes over one filled level for every 20 anions, and up to as many empty ones that are spread over fewer than ten atoms. The optical permittivity is from r²SCAN in VASP.", "check_against_measurements": {"summary": "Barriers for holes were compared with 18 photoemission values from three groups, mostly of simple oxides on GaN. A change of insulator within one group's values was 0.63 eV off, against 1.03 eV for predicting no change, but among the metal oxides alone it was hardly better than predicting no change. Barriers for electrons failed the same check (1.6 eV off, no better than no change), and oxynitrides, the interface's own dipole and the other properties are unchecked.", "properties": {"barrier for holes": {"bar": "missed, with an error in a change of 0.63 eV, where 0.5 was allowed and predicting no change gives 1.03", "least_change_taken_as_resolved": "0.65 eV"}}, "failed": {"barrier for electrons": "an error in a change of 1.63 eV, against a bar of 0.50 and 1.60 for predicting no change"}}, "known_limit": "Against 12 measured cases on GaN and SiC, ten of this method's conduction edges were within about 0.8 eV, as often high as low. MgO's was about 3 eV too low, and that of an oxide of Al and Ti 1.5 eV too high. So a change in the barrier for electrons between insulators was no better than predicting none.", "caveats": ["By our own rule, a cell is partly crystallised if its cations' strongest Bragg peak is over half a perfect crystal's. Glassy ones have 0.15 to 0.4 of it, and some lie between.", "The hybrid's gaps of these glasses can miss those of real films by about 2 eV either way. Silica's is 9.9 eV against a measured 8.9 (Afanas'ev and Stesmans, 2000), and MgO's barriers on GaN are 2.3 eV for holes and 0.1 for electrons, against a measured 1.2 and 2.8 (Supardan and colleagues, 2019)."], "quench_ps": 15.0, "partly_crystallised": false, "density_g_cm3": 2.973, "optical_permittivity_zz": 2.906, "gap_ev": {"r2scan": 4.294, "hse06": 5.204, "dielectric_dependent_pbe0": 7.116, "dielectric_dependent_pbe0_with_vibrations": 6.822}, "cations": {"Be": {"anions_around": 3.481, "median_bond_angstrom": 1.594}, "Nb": {"anions_around": 5.167, "median_bond_angstrom": 1.92}}, "largest_force_left_ev_angstrom": 0.038, "structure_from_learned_potential": {"lattice_angstrom": [[12.01, 0.0, 0.0], [0.0, 12.01, 0.0], [0.0, 0.0, 12.01]], "sites_fractional": [["O", 0.2631, 0.9632, 0.7524], ["O", 0.9577, 0.6249, 0.0612], ["O", 0.6609, 0.5198, 0.3715], ["O", 0.2295, 0.3382, 0.1989], ["Be", 0.8672, 0.1601, 0.8656], ["Be", 0.7118, 0.7817, 0.4965], ["Be", 0.7038, 0.9104, 0.8911], ["Be", 0.7637, 0.6566, 0.627], ["O", 0.3193, 0.06, 0.2844], ["O", 0.4208, 0.5044, 0.508], ["O", 0.5343, 0.6254, 0.7708], ["Be", 0.7617, 0.3424, 0.9543], ["Nb", 0.9574, 0.8339, 0.6153], ["O", 0.8638, 0.4251, 0.9357], ["Be", 0.1529, 0.741, 0.4719], ["Nb", 0.7894, 0.192, 0.6117], ["Be", 0.5737, 0.5979, 0.651], ["O", 0.3653, 0.7882, 0.8805], ["O", 0.9204, 0.1736, 0.5317], ["Be", 0.5742, 0.2113, 0.4636], ["O", 0.0259, 0.8254, 0.0157], ["Be", 0.0199, 0.7368, 0.1121], ["O", 0.9032, 0.0557, 0.954], ["Be", 0.9118, 0.3204, 0.2469], ["O", 0.0045, 0.8596, 0.7613], ["O", 0.9878, 0.2264, 0.8675], ["Be", 0.6527, 0.5223, 0.2366], ["Nb", 0.3968, 0.8995, 0.7838], ["O", 0.6396, 0.15, 0.122], ["O", 0.9177, 0.3889, 0.1306], ["O", 0.4837, 0.2096, 0.9895], ["O", 0.7569, 0.7622, 0.3753], ["O", 0.1784, 0.4596, 0.4067], ["Be", 0.0116, 0.1614, 0.1956], ["O", 0.2543, 0.671, 0.4978], ["O", 0.8285, 0.9674, 0.1406], ["O", 0.0767, 0.0511, 0.2407], ["O", 0.6275, 0.6982, 0.5836], ["O", 0.3147, 0.2622, 0.3691], ["Be", 0.3995, 0.167, 0.3154], ["Nb", 0.5259, 0.0615, 0.0074], ["Nb", 0.5448, 0.3149, 0.1011], ["O", 0.5658, 0.3364, 0.4539], ["Nb", 0.9639, 0.9073, 0.9103], ["O", 0.8192, 0.8567, 0.9003], ["O", 0.319, 0.6538, 0.2878], ["O", 0.2533, 0.5268, 0.0998], ["O", 0.4447, 0.4322, 0.0758], ["Nb", 0.8417, 0.5349, 0.0634], ["O", 0.1237, 0.3952, 0.9959], ["Nb", 0.309, 0.5544, 0.4177], ["Be", 0.614, 0.3992, 0.3547], ["Nb", 0.7893, 0.8397, 0.2398], ["O", 0.2789, 0.8688, 0.2298], ["O", 0.4483, 0.9824, 0.1104], ["O", 0.6734, 0.008, 0.9691], ["O", 0.5029, 0.1273, 0.3969], ["O", 0.8102, 0.1303, 0.75], ["Nb", 0.0644, 0.0997, 0.5432], ["Be", 0.5622, 0.8112, 0.6004], ["O", 0.6267, 0.8394, 0.8147], ["Nb", 0.7867, 0.1067, 0.089], ["O", 0.0622, 0.7439, 0.5598], ["Be", 0.7289, 0.4559, 0.6035], ["O", 0.0946, 0.0229, 0.8941], ["O", 0.1274, 0.7897, 0.3537], ["O", 0.9568, 0.625, 0.3648], ["O", 0.0375, 0.1884, 0.0664], ["Nb", 0.9918, 0.326, 0.9926], ["O", 0.6048, 0.4791, 0.6185], ["O", 0.1663, 0.0008, 0.4626], ["O", 0.8681, 0.1862, 0.1969], ["Be", 0.528, 0.4358, 0.5282], ["Be", 0.6266, 0.6801, 0.0826], ["O", 0.7819, 0.5554, 0.2095], ["O", 0.4835, 0.9135, 0.3183], ["Be", 0.0141, 0.7278, 0.3114], ["O", 0.6959, 0.7757, 0.1455], ["O", 0.7589, 0.6366, 0.755], ["O", 0.4539, 0.8489, 0.6499], ["O", 0.7114, 0.9754, 0.3154], ["O", 0.1393, 0.7071, 0.1584], ["Be", 0.3905, 0.9457, 0.2248], ["Be", 0.1572, 0.0254, 0.7839], ["Nb", 0.6466, 0.688, 0.8506], ["Be", 0.2209, 0.7517, 0.2535], ["Be", 0.2021, 0.4131, 0.0976], ["Be", 0.3547, 0.3331, 0.253], ["O", 0.8021, 0.5498, 0.5465], ["O", 0.3889, 0.4612, 0.2869], ["O", 0.6277, 0.8886, 0.5172], ["Nb", 0.1673, 0.3136, 0.3515], ["Be", 0.4231, 0.739, 0.9824], ["O", 0.8174, 0.7725, 0.5866], ["O", 0.94, 0.7835, 0.22], ["Be", 0.0288, 0.1192, 0.9504], ["O", 0.3523, 0.6942, 0.0786], ["O", 0.7222, 0.6157, 0.9934], ["O", 0.5474, 0.7191, 0.988], ["O", 0.6579, 0.3769, 0.0115], ["O", 0.4693, 0.0132, 0.8677], ["Be", 0.2271, 0.6498, 0.0893], ["Nb", 0.1891, 0.9766, 0.3089], ["O", 0.7744, 0.3401, 0.6308], ["O", 0.7993, 0.2217, 0.9626], ["O", 0.1295, 0.2281, 0.4829], ["Nb", 0.4072, 0.5624, 0.1628], ["O", 0.8676, 0.3973, 0.3513], ["O", 0.6219, 0.3858, 0.2283], ["Nb", 0.8289, 0.5395, 0.3842], ["Nb", 0.5856, 0.986, 0.3982], ["O", 0.1058, 0.0946, 0.6851], ["O", 0.6653, 0.1413, 0.5263], ["O", 0.9616, 0.9634, 0.5372], ["O", 0.4441, 0.2455, 0.2145], ["O", 0.5632, 0.6003, 0.1726], ["O", 0.0343, 0.268, 0.2775]]}, "structure_after_r2scan": {"lattice_angstrom": [[11.864, -0.012, -0.186], [-0.012, 12.133, -0.061], [-0.186, -0.061, 11.904]], "sites_fractional": [["O", 0.2507, 0.9498, 0.7484], ["O", 0.9558, 0.6237, 0.0624], ["O", 0.6635, 0.5191, 0.3716], ["O", 0.227, 0.343, 0.2026], ["Be", 0.8628, 0.1571, 0.8669], ["Be", 0.7101, 0.7819, 0.4962], ["Be", 0.6956, 0.9112, 0.8877], ["Be", 0.7663, 0.6579, 0.6278], ["O", 0.3185, 0.0625, 0.2806], ["O", 0.4331, 0.5108, 0.5132], ["O", 0.5315, 0.6236, 0.763], ["Be", 0.7566, 0.34, 0.9519], ["Nb", 0.9616, 0.8353, 0.6126], ["O", 0.8591, 0.4222, 0.9333], ["Be", 0.16, 0.7437, 0.4781], ["Nb", 0.7938, 0.1929, 0.6107], ["Be", 0.5719, 0.5967, 0.642], ["O", 0.3623, 0.7823, 0.8748], ["O", 0.9224, 0.1691, 0.5293], ["Be", 0.5764, 0.2124, 0.4596], ["O", 0.0232, 0.8245, 0.0182], ["Be", 0.0173, 0.7369, 0.1142], ["O", 0.8997, 0.0558, 0.9575], ["Be", 0.913, 0.3211, 0.2479], ["O", 0.0012, 0.8657, 0.7624], ["O", 0.9846, 0.2217, 0.8684], ["Be", 0.6537, 0.52, 0.2353], ["Nb", 0.3899, 0.8922, 0.7778], ["O", 0.635, 0.1507, 0.1199], ["O", 0.918, 0.3875, 0.1308], ["O", 0.4755, 0.2099, 0.9842], ["O", 0.7552, 0.7632, 0.3749], ["O", 0.1858, 0.4609, 0.413], ["Be", 0.0113, 0.1618, 0.1981], ["O", 0.2622, 0.672, 0.5023], ["O", 0.8222, 0.9676, 0.1416], ["O", 0.0723, 0.0508, 0.245], ["O", 0.6259, 0.6983, 0.5788], ["O", 0.3189, 0.2633, 0.3702], ["Be", 0.4001, 0.1688, 0.3108], ["Nb", 0.5186, 0.0628, 0.0031], ["Nb", 0.5387, 0.316, 0.0963], ["O", 0.571, 0.3367, 0.4528], ["Nb", 0.9602, 0.9081, 0.9131], ["O", 0.8128, 0.8594, 0.9006], ["O", 0.3236, 0.6554, 0.2906], ["O", 0.2478, 0.5291, 0.102], ["O", 0.4387, 0.4338, 0.074], ["Nb", 0.8402, 0.5322, 0.0626], ["O", 0.1222, 0.3922, 0.9947], ["Nb", 0.316, 0.5572, 0.4215], ["Be", 0.6168, 0.3992, 0.3533], ["Nb", 0.7896, 0.8403, 0.2415], ["O", 0.2795, 0.8696, 0.231], ["O", 0.445, 0.985, 0.1077], ["O", 0.667, 0.0099, 0.9647], ["O", 0.5048, 0.1296, 0.3908], ["O", 0.8091, 0.1267, 0.7475], ["Nb", 0.0703, 0.0997, 0.543], ["Be", 0.5605, 0.8111, 0.5995], ["O", 0.6166, 0.839, 0.8104], ["Nb", 0.7827, 0.1054, 0.0876], ["O", 0.0699, 0.7449, 0.5658], ["Be", 0.7412, 0.457, 0.6078], ["O", 0.0928, 0.0222, 0.8988], ["O", 0.1323, 0.7897, 0.3587], ["O", 0.9608, 0.6257, 0.3659], ["O", 0.0389, 0.1889, 0.0698], ["Nb", 0.989, 0.3231, 0.9919], ["O", 0.6165, 0.4797, 0.6209], ["O", 0.1757, 0.0032, 0.4645], ["O", 0.8664, 0.1874, 0.1966], ["Be", 0.5377, 0.4354, 0.5291], ["Be", 0.6266, 0.677, 0.0805], ["O", 0.783, 0.5534, 0.2096], ["O", 0.4867, 0.9177, 0.3172], ["Be", 0.0186, 0.7272, 0.3135], ["O", 0.6975, 0.773, 0.1433], ["O", 0.7604, 0.6423, 0.7572], ["O", 0.4473, 0.8457, 0.6423], ["O", 0.7168, 0.9755, 0.322], ["O", 0.1383, 0.7073, 0.1627], ["Be", 0.3903, 0.9484, 0.2229], ["Be", 0.1513, 0.0192, 0.7863], ["Nb", 0.6426, 0.6885, 0.8475], ["Be", 0.2238, 0.7533, 0.2582], ["Be", 0.2, 0.4147, 0.0993], ["Be", 0.3547, 0.3366, 0.2558], ["O", 0.8101, 0.5516, 0.55], ["O", 0.3925, 0.4629, 0.2898], ["O", 0.6284, 0.8895, 0.5209], ["Nb", 0.1705, 0.3155, 0.357], ["Be", 0.4195, 0.7356, 0.9798], ["O", 0.8195, 0.772, 0.5861], ["O", 0.9411, 0.7845, 0.2229], ["Be", 0.0281, 0.1187, 0.9541], ["O", 0.3497, 0.693, 0.0767], ["O", 0.7188, 0.6119, 0.9911], ["O", 0.5454, 0.7177, 0.9854], ["O", 0.6531, 0.3757, 0.0084], ["O", 0.4585, 0.0104, 0.8627], ["Be", 0.2236, 0.6511, 0.0903], ["Nb", 0.1908, 0.9776, 0.3095], ["O", 0.7851, 0.3402, 0.6317], ["O", 0.7942, 0.2209, 0.9604], ["O", 0.1364, 0.2281, 0.4875], ["Nb", 0.4051, 0.5633, 0.1645], ["O", 0.8713, 0.3988, 0.3528], ["O", 0.6222, 0.3853, 0.2262], ["Nb", 0.8331, 0.5398, 0.3857], ["Nb", 0.5903, 0.9896, 0.4018], ["O", 0.1058, 0.0961, 0.6888], ["O", 0.6673, 0.1406, 0.5236], ["O", 0.9691, 0.9608, 0.531], ["O", 0.4403, 0.2488, 0.2108], ["O", 0.564, 0.5988, 0.1705], ["O", 0.0351, 0.2673, 0.2821]]}, "run_times": ["r²SCAN and HSE06 on the channel's crystal in our DFT code (4 atoms): 11 s on 16 vCPUs (Intel Xeon).", "melt, quench and vibrations of the glass with PET-MAD, 6 runs (117 atoms): 2,895 to 3,634 s each on 4 vCPUs (AMD EPYC).", "r²SCAN relaxation of the glass in our DFT code, 6 runs (117 atoms): 125 to 491 s each on 16 vCPUs (AMD EPYC).", "levels of the glass in our DFT code, once with HSE06 and twice with dielectric-dependent PBE0, 6 runs (117 atoms): 231 to 994 s each on 16 vCPUs (AMD EPYC, Intel Xeon).", "melt and quench of the insulator on the channel with PET-MAD, 10 runs (307 atoms): 1,601 to 3,157 s each on 16 vCPUs (AMD EPYC).", "r²SCAN relaxation of the stack in our DFT code, 10 runs (397 atoms): 401 to 808 s each on 16 vCPUs (AMD EPYC)."]}